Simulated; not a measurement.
{"formula": "Ba2Ca3Al3Ge4", "space_group": "P-62m", "property": "relaxed structure and formation energy", "method": {"name": "r²SCAN", "program": "dft", "known_error": "On alloys and other crystals with few anions or none in our tests, it missed measured formation enthalpies by 0.05 eV per atom and volumes by 1.5% on average. Its competing phases and elements may have used any of our builds. Put on one zero, their energies agreed within 0.13 meV per atom in nine of ten, but about one magnetic run in fifty ended in another state."}, "notes": ["A learned potential took the relaxation's first steps, and DFT finished it. No distortion of lower symmetry was looked for, except any that an order of spins or orbitals brings, so the crystal may be unstable against one.", "The hull is built from a list of measured and predicted phases of these elements, in the same method. Most of those were relaxed by a learned potential and then loosely by DFT, which in a few left the potential's cell as it was.", "The states at the Fermi level are averaged over about 0.1 eV.", "A label such as Ge1 counts that element's sites, in the structure's order.", "The formation energy is relative to bcc Ba, fcc Ca, fcc Al and diamond Ge.", "Our list of phases has no other structure of this formula, so none was compared."], "values": {"formation_energy_eV_per_atom": -0.599, "energy_above_hull_meV_per_atom": 21, "cohesive_energy_eV_per_atom": 3.65, "band_gap_eV": 0.0, "states_at_fermi_level_per_eV_per_atom": 0.66, "unenhanced_sommerfeld_coefficient_mJ_per_K2_per_mol_of_atoms": 1.55, "density_g_per_cm3": 3.85, "volume_Å3_per_atom": 27.56, "magnetic_order": "none", "dimensions_of_bonding": 3, "is_polar": false, "nearest_neighbours_Å": {"Al–Ge": 2.51, "Ca–Ge": 3.15, "Ba–Al": 3.48}, "neighbours": {"Ba": "3 Al at 3.48 Å, 6 Ge at 3.58 Å, 6 Ca at 4.23 Å and 2 Ba at 4.31 Å", "Ca": "5 Ge (2 at 3.15, 1 at 3.30 and 2 at 3.33 Å), 4 Al at 3.24 Å, 2 Ca at 3.97 Å and 4 Ba at 4.23 Å", "Al": "3 Ge (2 at 2.51 and 1 at 2.53 Å), 4 Ca at 3.24 Å and 2 Ba at 3.48 Å", "Ge1": "3 Al at 2.53 Å and 6 Ca at 3.15 Å", "Ge2": "2 Al at 2.51 Å (118° apart), 3 Ca (1 at 3.30 and 2 at 3.33 Å) and 4 Ba at 3.58 Å"}, "lowest_mixture_of_other_formulas": [{"formula": "Ca10Al6Ge9", "space_group": "R-3m", "share_of_atoms": 0.521, "formation_energy_eV_per_atom": -0.635, "structure_is_from": "the Materials Project"}, {"formula": "Ba3Al2Ge2", "space_group": "Immm", "share_of_atoms": 0.389, "formation_energy_eV_per_atom": -0.586, "structure_is_from": "the Materials Project"}, {"formula": "Ca3Al2Ge2", "space_group": "Immm", "share_of_atoms": 0.049, "formation_energy_eV_per_atom": -0.608, "structure_is_from": "the Materials Project"}, {"formula": "CaGe", "space_group": "Cmcm", "share_of_atoms": 0.042, "formation_energy_eV_per_atom": -0.757, "structure_is_from": "the Materials Project"}], "energy_above_that_mixture_meV_per_atom": 21}, "structure": {"cell": {"a": 9.407, "c": 4.315}, "sites": [["Ba", "2c", "1/3", "2/3", 0], ["Ca", "3g", 0.2434, 0, 0.5], ["Al", "3f", 0.7312, 0, 0], ["Ge", "1a", 0, 0, 0], ["Ge", "3g", 0.594, 0, 0.5]], "relaxed_in": "r²SCAN", "before_relaxation": {"source": "a calculated one, made by putting other elements into a structure from the Materials Project or the Crystallography Open Database and relaxing it with the learned potential PET-OMat", "space_group": "P-62m", "cell": {"a": 9.433, "c": 4.322}, "sites": [["Ba", "2c", "1/3", "2/3", 0], ["Ca", "3g", 0.2501, 0, 0.5], ["Al", "3f", 0.7323, 0, 0], ["Ge", "1a", 0, 0, 0], ["Ge", "3g", 0.5937, 0, 0.5]]}}, "notes_on_the_results": {"notes": ["No moments survive from a start with parallel spins."]}, "run_times": {"relaxation_and_ground_state": ["The learned potential PET-MAD, first guess at the structure, which DFT may not use (12 atoms): 16 s on 4 vCPUs (Intel Xeon).", "r²SCAN single point, 4 runs (12 atoms): from 17 s (128 k-points, light settings) to 35 s (324 k-points) on 4 vCPUs (AMD EPYC), summing to 1.9 min.", "r²SCAN relaxation (12 atoms, 144 k-points, 5 steps): 11 s on 16 vCPUs (AMD EPYC).", "r²SCAN single point with band energies (12 atoms, 225 k-points, bands at 88 k-points): 18 s on 16 vCPUs (AMD EPYC).", "Together these used 16 vCPU-minutes."]}}